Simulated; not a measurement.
{"formula": "AlSiO3", "space_group": "P-31m", "property": "dielectric response", "method": {"name": "r²SCAN perturbation theory, at 0 K", "program": "dft", "known_error": "In our tests against measurements, in r²SCAN, electronic permittivities of main-group and closed-shell compounds were typically 4% too high (65 crystals), and static ones under 20 were 4% off (85, mostly measured at room temperature)."}, "notes": ["The indices and the reflectance, at normal incidence, hold well below the gap and above the vibrations, and the polarisability is by Clausius and Mossotti's relation. A single permittivity is a mean over directions, and the single index and the reflectance follow from the mean electronic permittivity. The principal indices are listed lowest first, and the birefringence is their spread.", "Tensors have x along a and y in the plane of a and b, and a Born tensor is that of the atom at its site's listed position, with a row for each direction of the field.", "The listed frequencies are harmonic, at Γ and transverse, with each degenerate set given once. Stability away from Γ wasn't calculated.", "The remaining notes are on the crystal's structure and ground state.", "The gap in r²SCAN is typically 20 to 30% too narrow, by our tests."], "values": {"static_permittivity": 6.71, "electronic_permittivity": 2.95, "ionic_permittivity": 3.77, "refractive_index": 1.72, "principal_refractive_indices": [1.71, 1.71, 1.729], "birefringence": 0.019, "reflectance_below_the_gap": 0.07, "electronic_polarisability_Å3_per_formula_unit": 5.05, "static_permittivity_tensor": [[6.69, 0, 0], [0, 6.69, 0], [0, 0, 6.75]], "electronic_permittivity_tensor": [[2.93, 0, 0], [0, 2.93, 0], [0, 0, 2.99]], "born_charges_e": [{"site": "Al", "mean": 3.03, "tensor": [[3.26, 0, 0], [0, 3.26, 0], [0, 0, 2.58]]}, {"site": "Si", "mean": 2.71, "tensor": [[2.68, 0, 0], [0, 2.68, 0], [0, 0, 2.77]]}, {"site": "O", "mean": -1.91, "tensor": [[-2.36, 0, 0.72], [0, -1.6, 0], [0.65, 0, -1.78]]}], "infrared_active_frequencies_cm-1": [389, 390, 458, 576, 578, 770, 807], "permittivity_that_each_adds": [0.72, 0.47, 0.73, 0.23, 0.59, 0.3, 0.72], "other_optical_frequencies_cm-1": [275, 283, 381, 507, 510, 529, 585, 595, 633, 861, 936], "highest_polar_longitudinal_frequency_cm-1": 997}, "structure": {"cell": {"a": 4.712, "c": 5.587}, "sites": [["Al", "2c", "1/3", "2/3", 0], ["Si", "2e", 0, 0, 0.292], ["O", "6k", 0.33, 0, 0.1871]], "relaxed_in": "r²SCAN", "starting_structure": "a calculated one from the Alexandria database"}, "ground_state": {"method": "r²SCAN", "program": "dft", "energy_above_hull_meV_per_atom": 82, "magnetic_order": "none"}, "notes_on_the_results": {"notes": ["Of the 3.77 that the ions add to the mean permittivity, 0.73 comes from the vibration at 458 cm⁻¹ (kinetic energy 62% Al, 24% Si and 14% O), 0.72 from that at 807 cm⁻¹ (62% O and 38% Si) and 0.72 from that at 389 cm⁻¹ (56% Si and 43% O). The polar vibrations' mean frequency, weighted by what each adds and taken over inverse squares, is 494 cm⁻¹.", "The lowest optical vibration's kinetic energy is 91% Al, and the highest one's 72% O and 28% Si.", "The structure's symmetry forbids piezoelectricity."]}, "run_times": {"this_property": ["r²SCAN DFPT Γ-point phonons, permittivity and Born charges with their ground state (10 atoms, 100 k-points, further k-points of its own for the field's response): 13 s on 16 vCPUs (AMD EPYC)."]}}